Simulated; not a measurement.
{"formula": "Cu2Se3", "space_group": "Fdd2", "property": "electric field gradients and quadrupole couplings", "method": {"name": "r²SCAN", "program": "dft", "known_error": "In our tests on 74 crystals, 83 quadrupole couplings of various elements lay typically 10% from the measured ones, and within 25% four times in five, though small ones can be far off."}, "notes": ["The gradients are for atoms at rest. Vzz is the tensor's principal value of largest size. A coupling is the size of eQVzz/h, for the isotope's tabulated quadrupole moment Q (Stone, IAEA, INDC(NDS)-0833, 2021). A site's number counts its element's sites in the structure's order."], "caution": "Some of these results are doubtful; see the notes after them.", "structure": {"cell": {"a": 11.18, "b": 17.885, "c": 4.232}, "sites": [["Cu", "16b", 0.11, 0.1975, 0], ["Se", "8a", 0, 0, 0.0953], ["Se", "16b", 0.0542, 0.3258, 0.1731]], "relaxed_in": "r²SCAN", "starting_structure": "a calculated one from the Alexandria database"}, "values": {"sites": {"Cu": {"Vzz_1e21_V_per_m2": -2.15, "asymmetry": 0.64, "Vzz_axis": "at 13° to its shortest bond (to Se)", "isotope": "63Cu", "quadrupole_coupling_size_MHz": 11.4, "highest_NQR_line_MHz": 6.09}, "Se1": {"Vzz_1e21_V_per_m2": 46.1, "asymmetry": 0.2}, "Se2": {"Vzz_1e21_V_per_m2": -21.2, "asymmetry": 0.91}}}, "ground_state": {"method": "r²SCAN", "program": "dft", "energy_above_hull_meV_per_atom": 99, "magnetic_order": "none"}, "notes_on_the_results": {"notes": ["By Löwdin's projections, Cu's d orbitals hold 9.65 electrons, and dxy + dx²−y² − (dxz + dyz)/2 − dz² is +0.12, with z along the axis of Vzz. These counts move charge from anions to cations, so they compare only between sites with like neighbours, and to about 0.03 electron. A positive imbalance makes Vzz more positive, but uneven p orbitals, which aren't counted, often outweigh it.", "At Se1 and Se2, a coarser mesh of k-points may change the gradient by up to a quarter, or by 0.04 × 10²¹ V/m² where it is small.", "Where the asymmetry is near 1, Vzz's sign and axis say little."]}, "run_times": {"this_property": ["r²SCAN single point with electric field gradients, 2 runs (10 atoms): 29 s (900 k-points) and 59 s (2,160 k-points) on 16 vCPUs (AMD EPYC).", "r²SCAN single point (10 atoms, 540 k-points): 25 s on 16 vCPUs (AMD EPYC).", "Together these used 30 vCPU-minutes."]}}